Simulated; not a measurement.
{"title": "Fe dissolved in AuAl₂", "series": ["Fe in intermetallic compounds, on a host atom's site", "Guests in AuAl₂, on the Al site", "Guests in AuAl₂, on the Au site"], "method": "Plane-wave PAW DFT in our DFT code, in a neutral periodic cell of the ideal crystal, of fixed size, at 0 K, with no zero-point energy or spin–orbit coupling. The learned potential PET-MAD-S 1.6 proposed starting structures, and gives none of the values. r²SCAN relaxed them with quicker settings: a 2×2×2 k-mesh, a smearing of 0.2 eV, coarser grids, larger cores for a host's late metals, and plane waves that fade out around 390 eV. r²SCAN's energies are single points at those structures, on a 6×6×6 mesh (interpolated from a coarser one) with that cutoff at 510 eV and a search for lower electronic and magnetic states, and are extrapolated from a smearing of 0.1 eV to none. PBEsol, RPBE and optB86b-vdW gave single points on the coarse mesh, with spin only where r²SCAN has moments and with those structures stretched to each one's own lattice, and take r²SCAN's correction for the mesh.", "definitions": "A solution energy is that of putting one guest atom in the crystal, and is positive where that costs energy. The guest comes from body-centred cubic Fe, whose atoms' moments, in μB, are 2.6 in r²SCAN, 2.1 in PBEsol, 2.2 in RPBE and 2.1 in optB86b-vdW. A removed host atom goes to a reservoir at either of two limits. Each is where the host meets that pure element (face-centred cubic Au; face-centred cubic Al) or, if that comes first, where the other element's vacancies cost nothing. Each method has its own limits, which are named as in r²SCAN. These are outer bounds, which ignore antisites, the host's other compounds and any that the guest would form. A relaxation volume is by how much the defect would swell a free crystal, from the cell's pressure. The strain energy is roughly what that swelling would take off the solution energy, and hasn't been taken off. A route's highest saddle includes the making of any vacancy, and so is its activation energy in equilibrium, along its easiest direction. Routes and sites that aren't listed aren't compared, and may be lower.", "known_errors": "These solution energies haven't been checked against measurements. In compounds, activation energies were on average 51% off the measured ones, and 9 of 10 were too high. That misses our mark for the values. In tests, a final mesh 1.6 times as dense moved 9 solution energies by 0.03 eV on average (0.9% of their size, and 0.06 eV at most). Cells of twice the size moved 15 solution energies by 0.05 eV on average (1.4% of their size, and 0.19 eV at most). VASP in our DFT code's place moved 9 solution energies by 0.01 eV on average (0.3% of their size, and 0.03 eV at most).", "doubts": ["Some of these results are doubtful; see the notes after them."], "host": {"name": "AuAl₂", "structure": "fluorite", "space_group": "Fm-3m (225)", "r²SCAN lattice constants, Å": [6.012, 6.012, 6.012], "r²SCAN bulk modulus, GPa": 118, "supercell": "96 sites, at least 12.02 Å from their images", "formation energy, eV per atom": {"r²SCAN": -0.48, "PBEsol": -0.45, "RPBE": -0.42, "optB86b-vdW": -0.44}, "r²SCAN mean Bader charges, e": {"Au": -3.81, "Al": 1.9}, "r²SCAN chemical potentials, in eV from the pure elements'": {"Au-rich": {"Au": 0.0, "Al": -0.73}, "Al-rich": {"Au": -1.45, "Al": 0.0}}}, "sites": {"on the Au site": {"solution energy, eV": {"against pure Au": {"r²SCAN": 1.51, "PBEsol": 1.33, "RPBE": 1.05, "optB86b-vdW": 1.13}, "Au-rich": {"r²SCAN": 1.51, "PBEsol": 1.33, "RPBE": 1.05, "optB86b-vdW": 1.13}, "Al-rich": {"r²SCAN": 0.06, "PBEsol": -0.02, "RPBE": -0.2, "optB86b-vdW": -0.19}}, "agreement": "r²SCAN, PBEsol, RPBE and optB86b-vdW put its value against pure Au from 1.05 to 1.51 eV, a spread of 30% of r²SCAN's value.", "in r²SCAN": {"guest's nearest atoms' distances, Å": {"Al": [2.49, 2.49, 2.49, 2.49, 2.49, 2.49, 2.49, 2.49]}, "guest's Bader charge, e": -3.71, "guest's Bader volume, Å³": 32.9, "guest's moment, μB": 1.84, "relaxation volume, Å³": -4.9, "those distances in the perfect crystal, Å": {"Al": [2.6, 2.6, 2.6, 2.6, 2.6, 2.6, 2.6, 2.6]}, "guest's distance from the site, Å": 0.0, "largest move of a host atom, Å": 0.12, "strain energy of the fixed cell, eV": 0.01, "atoms around the guest (x y z from it, Å)": "Al -1.44 1.44 1.44; Al -1.44 -1.44 1.43; Al -1.44 1.43 -1.44; Al 1.44 1.44 1.43; Al 1.44 1.44 -1.44; Al 1.44 -1.44 1.44; Al -1.44 -1.44 -1.44; Al 1.44 -1.44 -1.44"}}, "on the Al site": {"solution energy, eV": {"against pure Al": {"r²SCAN": 1.59, "PBEsol": 1.8, "RPBE": 1.48, "optB86b-vdW": 1.71}, "Au-rich": {"r²SCAN": 0.86, "PBEsol": 1.12, "RPBE": 0.85, "optB86b-vdW": 1.05}, "Al-rich": {"r²SCAN": 1.59, "PBEsol": 1.8, "RPBE": 1.48, "optB86b-vdW": 1.71}}, "agreement": "r²SCAN, PBEsol, RPBE and optB86b-vdW put its value against pure Al from 1.48 to 1.80 eV, a spread of 20% of r²SCAN's value.", "in r²SCAN": {"guest's nearest atoms' distances, Å": {"Au": [2.61, 2.62, 2.62, 2.62], "Al": [2.98, 2.98, 2.99, 2.99, 2.99, 2.99]}, "guest's Bader charge, e": 0.67, "guest's Bader volume, Å³": 13.8, "guest's moment, μB": 3.32, "relaxation volume, Å³": -0.8, "those distances in the perfect crystal, Å": {"Au": [2.6, 2.6, 2.6, 2.6], "Al": [3.01, 3.01, 3.01, 3.01, 3.01, 3.01]}, "guest's distance from the site, Å": 0.0, "largest move of a host atom, Å": 0.02, "strain energy of the fixed cell, eV": 0.0, "atoms around the guest (x y z from it, Å)": "Au 1.51 1.51 1.51; Au -1.51 1.51 -1.51; Au -1.51 -1.51 1.51; Au 1.51 -1.51 -1.51; Al 0.00 0.00 2.98; Al 2.98 0.00 0.00; Al 0.00 2.99 0.00; Al 0.00 -2.99 0.00; Al -2.99 0.00 0.00; Al 0.00 0.00 -2.99"}}}, "compared": {"Au-rich": {"lowest of these sites": {"r²SCAN": "Al site", "PBEsol": "Al site", "RPBE": "Al site", "optB86b-vdW": "Al site"}, "each route's highest saddle over the guest on its lowest site, eV": {"by Al vacancies": {"r²SCAN": 2.13, "PBEsol": 2.06, "RPBE": 1.6, "optB86b-vdW": 1.86}}}, "Al-rich": {"lowest of these sites": {"r²SCAN": "Au site", "PBEsol": "Au site", "RPBE": "Au site", "optB86b-vdW": "Au site"}, "each route's highest saddle over the guest on its lowest site, eV": {"by Al vacancies": {"r²SCAN": 4.39, "PBEsol": 4.57, "RPBE": 3.9, "optB86b-vdW": 4.42}}}}, "notes_on_the_results": {"doubts": ["The route by Al vacancies has doubts, which its own record lists."]}, "run_times": ["r²SCAN relaxation of the perfect supercell, in our DFT code (96 atoms): 43 s on 16 vCPUs (AMD EPYC).", "r²SCAN single points at the full cutoff, on the fine mesh with a search for lower electronic states, and on the coarse mesh, in our DFT code, 3 runs (96 atoms): 25 to 56 s each on one H100.", "single points in PBEsol, RPBE, optB86b-vdW, in our DFT code, 3 runs (96 atoms): 10 to 25 s each on one H100.", "relaxations of a reference crystal or molecule in each functional, in our DFT code, 8 runs (1 to 3 atoms): 6 to 23 s each on 8 vCPUs (AMD EPYC, AMD EPYC 9755, Intel Xeon).", "a search for single sites' forms with the learned potential PET-MAD-S 1.6, which only proposes structures, 2 runs (96 atoms): 68 to 70 s each on 4 vCPUs (AMD EPYC).", "r²SCAN relaxations of one site, in our DFT code, 2 runs (96 atoms): 229 to 335 s each on 8 vCPUs (AMD EPYC 9755, Intel Xeon 6975P-C)."]}